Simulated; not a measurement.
{"formula": "CrZn7", "space_group": "Fm-3m", "property": "magnetic moments under pressure", "method": {"name": "r²SCAN, from cells of slightly less and more volume with the shape and atoms relaxed, at 0 K", "program": "dft", "known_error": "In our tests of r²SCAN on three strongly magnetic metals, the net moment's fall with pressure was within 12% of the measured one in two of them, but three times too small in YFe₂, and in 29 crystals whose d ln m/d ln V was 1 or more, another meta-GGA found no magnetic order in half, and typically differed by a factor of two in the rest."}, "notes": ["The remaining notes are on the crystal's structure and ground state.", "r²SCAN puts the magnetic metals Cr, Fe and Co too low in energy beside many of their compounds, so one that has been made can seem unstable, most of all where that element is among its competing phases.", "r²SCAN can give a metal moments that are too large, or that the real one lacks, and can choose the wrong order."], "caution": "The crystal's structure or ground state is in some doubt; see the notes after the results.", "values": {"log_moment_slope_with_log_volume": 1.01, "hydrostatic_bulk_modulus_GPa": 90.3}, "structure": {"cell": {"a": 7.678}, "sites": [["Cr", "4a", 0, 0, 0], ["Zn", "4b", 0.5, 0.5, 0.5], ["Zn", "24d", 0, 0.25, 0.25]], "relaxed_in": "r²SCAN", "starting_structure": "a calculated one, made by putting other elements into a structure from the Materials Project or the Crystallography Open Database and relaxing it with the learned potential PET-OMat"}, "ground_state": {"method": "r²SCAN", "program": "dft", "energy_above_hull_meV_per_atom": 41, "magnetic_order": "antiferromagnetic"}, "notes_on_the_results": {"notes": ["With 2% less and more volume (steps of 0.02 in ln V), and the shape and atoms relaxed, in the same magnetic order, the pressure changes by +1.89 and −1.73 GPa, which is a bulk modulus of 90.3 GPa.", "The integral of the spin density's size, which is 0.51 μB per atom, changes by −2.15% when squeezed and by +1.89% when stretched, so d ln m/d ln V is 1.01.", "The remaining notes are on the crystal's structure and ground state.", "In its magnetic order, a distortion strains the crystal by up to 1.9%, which is averaged out in the structure that is given."]}, "run_times": {"this_property": ["r²SCAN relaxation in a fixed cell, 7 runs (16 atoms, 392 k-points, spin-polarised, 1 step): 12 to 21 s each on 16 vCPUs, summing to 1.8 min."]}}